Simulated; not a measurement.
{"formula": "Cs3Sr2CeO6", "space_group": "C2/m", "property": "relaxed structure and formation energy", "method": {"name": "r²SCAN", "program": "dft", "known_error": "On oxides and halides in our tests, it missed measured formation enthalpies by 0.07 eV per atom and volumes by 1% on average. Its competing phases and elements may have used any of our builds. Put on one zero, their energies agreed within 0.13 meV per atom in nine of ten, but about one magnetic run in fifty ended in another state."}, "notes": ["A learned potential took the relaxation's first steps, and DFT finished it. No distortion of lower symmetry was looked for, except any that an order of spins or orbitals brings, so the crystal may be unstable against one.", "The hull is built from a list of measured and predicted phases of these elements, in the same method. Most of those were relaxed by a learned potential and then loosely by DFT, which in a few left the potential's cell as it was.", "The states at the Fermi level are averaged over about 0.1 eV.", "A label such as Cs1 counts that element's sites, in the structure's order.", "The formation energy is relative to bcc Cs, fcc Sr (ferromagnetic in r²SCAN, unlike the real metal; the moments lower that metal by about 8 meV per Sr atom), fcc Ce and O₂ molecules.", "Our list of phases has no other structure of this formula, so none was compared.", "r²SCAN leaves the 4f electron of trivalent Ce at the Fermi level, which can make an insulator a metal. A partly filled 4f shell has several states in r²SCAN, and a calculation can end in one that is up to 0.1 eV per atom above the lowest.", "Without a U, r²SCAN can turn an insulating oxide or halide with moments into a metal.", "r²SCAN can give a metal moments that are too large, or that the real one lacks, and can choose the wrong order."], "caution": "Some of these results are doubtful; see the notes after them.", "values": {"formation_energy_eV_per_atom": -2.383, "energy_above_hull_meV_per_atom": 65, "cohesive_energy_eV_per_atom": 4.6, "band_gap_eV": 0.0, "states_at_fermi_level_per_eV_per_atom": 0.76, "unenhanced_sommerfeld_coefficient_mJ_per_K2_per_mol_of_atoms": 1.79, "density_g_per_cm3": 5.47, "volume_Å3_per_atom": 20.51, "magnetic_order": "ferromagnetic", "kind_of_order_is_decided_in_this_method": false, "net_moment_μB_per_formula_unit": 1.0, "dimensions_of_bonding": 3, "is_polar": false, "nearest_neighbours_Å": {"Ce–O": 2.26, "Sr–O": 2.57, "Cs–O": 3.01}, "neighbours": {"Cs1": "6 O (4 at 3.02 and 2 at 3.23 Å)", "Cs2": "6 O (2 at 3.01, 2 at 3.03 and 2 at 3.24 Å)", "Sr": "6 O at 2.57 Å [SrO₆ octahedron, angles 73 to 100°]", "Ce": "6 O (4 at 2.26 and 2 at 2.28 Å) [CeO₆ octahedron, angles 85 to 95°]", "O1": "1 Ce at 2.28 Å, 2 Sr at 2.57 Å and 3 Cs (2 at 3.01 and 1 at 3.23 Å)", "O2": "1 Ce at 2.26 Å, 2 Sr at 2.57 Å and 3 Cs (1 at 3.02, 1 at 3.03 and 1 at 3.24 Å)"}, "shortest_distances_of_other_pairs_Å": {"Cs–Cs": 3.7, "Sr–Sr": 3.71, "Sr–Ce": 3.73}, "lowest_mixture_of_other_formulas": [{"formula": "Cs2SrCeO4", "space_group": "P2/m", "share_of_atoms": 0.667, "formation_energy_eV_per_atom": -2.643, "structure_is_from": "Alexandria"}, {"formula": "Cs2O2", "space_group": "Immm", "share_of_atoms": 0.167, "formation_energy_eV_per_atom": -1.144, "structure_is_from": "the Materials Project"}, {"formula": "SrO", "space_group": "Fm-3m", "share_of_atoms": 0.167, "formation_energy_eV_per_atom": -2.976, "structure_is_from": "the Materials Project"}], "energy_above_that_mixture_meV_per_atom": 65}, "structure": {"cell": {"a": 6.464, "b": 11.17, "c": 7.151, "beta": 107.56}, "sites": [["Cs", "2a", 0, 0, 0], ["Cs", "4g", 0, 0.3311, 0], ["Sr", "4h", 0, 0.166, 0.5], ["Ce", "2d", 0, 0.5, 0.5], ["O", "4i", 0.2611, 0, 0.6789], ["O", "8j", 0.2069, 0.3512, 0.6735]], "relaxed_in": "r²SCAN", "before_relaxation": {"source": "a calculated one from the Alexandria database", "space_group": "C2/m", "cell": {"a": 6.528, "b": 11.285, "c": 7.21, "beta": 107.57}, "sites": [["Cs", "2a", 0, 0, 0], ["Cs", "4g", 0, 0.3315, 0], ["Sr", "4h", 0, 0.1663, 0.5], ["Ce", "2d", 0, 0.5, 0.5], ["O", "4i", 0.2605, 0, 0.6781], ["O", "8j", 0.2073, 0.3511, 0.6736]]}}, "notes_on_the_results": {"notes": ["Through its 6 O, Sr shares edges with 3 Sr and 3 Ce. Through its 6 O, Ce shares edges with 6 Sr. That count leaves out Cs.", "The magnetic order is undecided, since the lowest states are too close to rank with confidence.", "Its Fermi level lies about 0.1 eV below a gap of about 2.5 eV, with 1 hole between them for every 12 atoms."]}, "run_times": {"relaxation_and_ground_state": ["The learned potential PET-MAD, first guess at the structure, which DFT may not use (12 atoms): 21 s on 4 vCPUs (AMD EPYC).", "r²SCAN single point, 2 runs (12 atoms): 18 s (5×5×5 k-mesh, light settings) and 20 s (36 k-points, spin-polarised) on 4 vCPUs (Intel Xeon).", "r²SCAN single point, 22 runs (spin-polarised): from 13 s (12 atoms, 5×5×5 k-mesh, light settings) to 93 s (24 atoms, 192 k-points) on 16 vCPUs (Intel Xeon), summing to 14 min.", "r²SCAN relaxation (12 atoms, 180 k-points, spin-polarised, 5 steps): 32 s on 16 vCPUs (Intel Xeon).", "r²SCAN single point with band energies, 2 runs (12 atoms, 384 k-points, spin-polarised): 43 s (bands at 272 k-points) and 56 s (bands at 99 k-points) on 16 vCPUs (Intel Xeon).", "Together these used 4.3 vCPU-hours."]}}